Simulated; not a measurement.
{"formula": "LaPd4Zn8", "space_group": "I4/mmm", "property": "orbital make-up of the electronic states", "method": {"name": "r²SCAN, with Löwdin's projections of the states", "program": "our DFT code", "known_error": "In our tests on 61 crystals, our DFT code and VASP agreed within 0.05 eV on a centre and 1 point on a share nine times in ten, but another choice of orbitals often changes a share by 10 to 60% of itself, and typically moves a centre by 0.1 eV, or by 0.3 for an early metal's d and 0.7 for a metal's p."}, "notes": ["Our DFT code projects the states on free atoms' orbitals, made orthogonal by Löwdin's method, and our own script averages over energy, so counts and shares are approximate.", "A shell's centre is the mean energy of the middle 80% of its filled states, over all its element's atoms, and its marks are the means around their 10% and 90% points. Its count includes its share of the bonds, so a formally empty shell has one too.", "In our tests against measurement (in arXiv:1505.05245 and arXiv:2007.11150), r²SCAN put the d states of Zn and Cd 1.6 to 3.2 eV too high.", "Energies are from the Fermi level, and states are counted down to −12 eV, or −17 for La 5d and Zn 3d. A shell may have gaps between its marks, so its centre is a mean and needn't be a level. Weight in a distant band can pull a mark far out, and the centre too.", "Densities of states are of both spins, and are converged to about 5%, except beside narrow peaks and in dips. Those at the Fermi level are averaged over about 0.1 eV, so beside a steep edge they take in its tail.", "The d shell of La is wide enough to take in part of the neighbours' states, so its weight in the filled states and at the Fermi level can be too high.", "The f shell of La is empty in the free atom, so its count is mixed in from other states, and its weight in the filled states and at the Fermi level depends much on the projection."], "caution": "Some of these results are doubtful; see the notes after them.", "structure": {"cell": {"a": 8.802, "c": 5.418}, "sites": [["La", "2a", 0, 0, 0], ["Pd", "8f", 0.25, 0.25, 0.25], ["Zn", "8i", 0.3527, 0, 0], ["Zn", "8j", 0.276, 0.5, 0]], "relaxed_in": "r²SCAN", "starting_structure": "a calculated one from the Alexandria database"}, "values": {"filled_shells": {"La 5d": {"electrons_per_atom": 2.7, "centre_eV": -2.56, "lower_mark_eV": -6.4, "upper_mark_eV": -0.2}, "La 4f": {"electrons_per_atom": 0.2, "centre_eV": -2.31, "lower_mark_eV": -5.7, "upper_mark_eV": -0.2}, "Pd 4d": {"electrons_per_atom": 9.5, "centre_eV": -3.43, "lower_mark_eV": -5.3, "upper_mark_eV": -2.0}, "Zn 3d": {"electrons_per_atom": 10.0, "centre_eV": -7.49, "lower_mark_eV": -7.9, "upper_mark_eV": -7.0}}, "states_at_the_fermi_level_per_eV_per_atom": 0.47, "mean_states_per_eV_per_atom_in_ranges_from_the_fermi_level": {"−1.5 to 0 eV": 0.35, "−0.3 to 0 eV": 0.46, "0 to 0.3 eV": 0.46, "0 to 1.5 eV": 0.41}, "shares_at_the_fermi_level_percent": {"La 5d": 26, "Pd 4d": 14, "Zn 3d": 1, "La 4f": 1, "the rest": 57}, "states_at_the_fermi_level_per_eV_per_atom_of_its_element": {"La 5d": 1.61, "La 4f": 0.077, "Pd 4d": 0.21, "Zn 3d": 0.011}}, "ground_state": {"method": "r²SCAN", "program": "our DFT code", "energy_above_hull_meV_per_atom": 67, "magnetic_order": "none"}, "notes_on_the_results": {"notes": ["Within 1.5 eV of the Fermi level the density of states, per eV and atom and averaged over about 0.1 eV, is highest (0.51) at +0.40 eV. Within 1.5 eV of the Fermi level it is lowest (0.27) at −0.85 eV.", "The rest of the states lies in shells that aren't named, such as most elements' outer s, or in no orbital, as between the atoms. At the Fermi level it is so large that the named shells are a poor description. Most metals' empty p shells aren't projected on, so their neighbours' counts and shares take in part of that weight."]}, "run_times": {"this_property": ["Our DFT code, r²SCAN single point with density of states (13 atoms, 8×8×8 k-mesh, 14×14×14 k-mesh for the density of states): 46 s on 16 vCPUs (Intel Xeon)."]}}